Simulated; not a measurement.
{"formula": "TlTaS3", "space_group": "Pnma", "property": "the gap in a hybrid made for molecules, with unscreened exchange at long range", "method": {"name": "a long-range corrected hybrid, starting from the crystal as relaxed in r²SCAN", "program": "dft", "settings": {"hybrid": "CAM-B3LYP"}, "run_in": "CAM-B3LYP", "as_run": ["The DFT code calculated the crystal as relaxed in r²SCAN, with no atom moved, in CAM-B3LYP, which has 19% exact exchange at short range and 65% at long range, with parameters fitted to molecules."], "in_general": "CAM-B3LYP (Yanai et al., 2004) and LC-ωPBE (Vydrov and Scuseria, 2006) lack a crystal's screening. Spin–orbit coupling and zero-point motion are left out. Allowing for those, in our tests CAM-B3LYP's gaps were 1 to 3 eV too wide in semiconductors and main-group oxides, and LC-ωPBE's 4 to 5, reaching 5 and 7 with partly filled d shells. CAM-B3LYP was within about 1 eV in alkali halides and alkaline-earth fluorides. The DFT code gives the levels and the moments. Our own scripts find the band edges, taking levels between the k-mesh's points from a like hybrid of shorter range.", "caveats": ["Spin–orbit coupling, which is left out, may narrow this gap. In our tests on 202 insulators with thallium, pooled over methods from PBE and r²SCAN to hybrids and G₀W₀, it took 0.15 eV off the gap in the median, and up to 1.0."]}, "notes": ["The DFT code calculated the crystal as relaxed in r²SCAN, with no atom moved, in CAM-B3LYP, which has 19% exact exchange at short range and 65% at long range, with parameters fitted to molecules."], "structure": {"cell": {"a": 9.34, "b": 3.519, "c": 14.456}, "sites": [["Tl", "4c", 0.0253, 0.25, 0.1726], ["Ta", "4c", 0.3389, 0.25, 0.9305], ["S", "4c", 0.2461, 0.25, 0.7875], ["S", "4c", 0.3082, 0.25, 0.5], ["S", "4c", 0.479, 0.25, 0.0982]], "relaxed_in": "r²SCAN", "starting_structure": "a measured one from the Crystallography Open Database"}, "values": {"band_gap_by_CAM-B3LYP_in_eV": 3.65}, "notes_on_the_results": {"notes": ["Band gap (CAM-B3LYP): 3.65 eV, indirect, from a point near k = (0.08, 0, 0) to a point near k = (0.25, 0, 0). At their nearest, the two edges' k-points lie 0.11 Å⁻¹ apart. The least direct gap is 3.67 eV, at a point near k = (0.17, 0, 0). Spin–orbit coupling, which is left out, may narrow this gap. In our tests on 202 insulators with thallium, pooled over methods from PBE and r²SCAN to hybrids and G₀W₀, it took 0.15 eV off the gap in the median, and up to 1.0. r²SCAN's own gap is 0.72 eV, and its least direct gap is 0.74 eV. Here k is in the reciprocal axes of the conventional cell."]}, "run_times": {"this_calculation": ["CAM-B3LYP single point (20 atoms, 32 k-points): 58 s on 32 vCPUs (AMD EPYC).", "The DFT code, double-range-separated hybrid single point with band energies (20 atoms, 32 k-points, bands at 5 k-points): 4.4 min on 32 vCPUs (AMD EPYC).", "Together these used 2.9 vCPU-hours."]}}